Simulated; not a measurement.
{"formula": "Ca2Pd4Sn3", "space_group": "Cmce", "property": "plasma frequency and Fermi velocity", "method": {"name": "r²SCAN", "program": "The DFT code and BoltzTraP2 26.3.1", "known_error": "In our tests on 28 metals, its plasma frequencies missed the measured ones by 13% in the median and were mostly too high, most of all in the magnets Fe and FeSn, at 1.7 and 2.6 times the measured."}, "notes": ["BoltzTraP2 interpolated the bands from 4796 irreducible k-points. The sums over the Fermi surface are at 300 K, without spin–orbit coupling. The plasma frequency is Drude's, unscreened. All electrons are taken to have one mean free path λ, which isn't calculated. Correlations that make electrons heavier are left out."], "structure": {"cell": {"a": 6.13, "b": 16.363, "c": 7.443}, "sites": [["Ca", "8f", 0, 0.0992, 0.4115], ["Pd", "8e", 0.25, 0.4276, 0.25], ["Pd", "8f", 0, 0.1691, 0.0163], ["Sn", "4a", 0, 0, 0], ["Sn", "8e", 0.25, 0.2608, 0.25]], "relaxed_in": "r²SCAN", "starting_structure": "a calculated one from the Open Quantum Materials Database"}, "values": {"plasma_frequency_eV": 4.03, "rms_fermi_velocity_1e5_m_per_s": 5.68, "resistivity_times_mean_free_path_1e-16_ohm_m2": 18.3, "lowest_plasma_frequency_eV": 3.74, "highest_plasma_frequency_eV": 4.32, "resistivity_times_mean_free_path_along_best_axis_1e-16_ohm_m2": 16.5, "resistivity_times_mean_free_path_along_worst_axis_1e-16_ohm_m2": 21.2}, "ground_state": {"method": "r²SCAN", "program": "dft", "energy_above_hull_meV_per_atom": 12, "magnetic_order": "none"}, "notes_on_the_results": {"notes": ["The plasma frequency is 4.32 eV along b, 4.02 along c and 3.74 along a, with a root mean square of 4.03. On their own k-mesh, these sums have 0.40 states per eV and atom at the Fermi level.", "The resistivity times λ is 16.5 × 10⁻¹⁶ Ω m² along b, 18.0 along c and 21.2 along a, with a harmonic mean of 18.3."]}, "run_times": {"this_property": ["r²SCAN single point with band energies, 19 runs (18 atoms, 144 k-points): from 27 s (bands at 116 k-points) to 94 s (bands at 685 k-points) on 16 vCPUs, summing to 19 min.", "BoltzTraP2, band interpolation and Boltzmann transport, 5 runs (18 atoms, 8 bands): from 3 s (50 irreducible k-points) to 17 s (1,808 irreducible k-points) on 4 vCPUs (Intel Xeon), summing to 35 s.", "BoltzTraP2, band interpolation and Boltzmann transport (18 atoms, 8 bands, 4,796 irreducible k-points): 74 s on 32 vCPUs (Intel Xeon).", "Together these used 5.7 vCPU-hours."]}}